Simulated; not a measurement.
{"formula": "Li2GeF6", "space_group": "P4_2/mnm", "property": "Seebeck coefficient against doping and temperature", "of": {"carriers": "electrons"}, "method": {"name": "Boltzmann equation at a constant relaxation time, on r²SCAN's bands with spin–orbit coupling", "program": "The DFT code and BoltzTraP2 26.3.1", "known_error": "In our only tests with gaps over 1 eV in r²SCAN, on three oxides and TiCoSb, whose gaps reach 2.2 eV, it fell short of all 14 measured coefficients, typically by a third. Our checks add no k-points between the lines that a note describes, so a value can occasionally be off by several times what they show, above all where many bands cross near an edge, as in a supercell."}, "notes": ["Each mass is that of one parabolic band with as many electrons and the same conductivity or Seebeck coefficient.", "The values without an axis are for grains of all orientations side by side.", "While one sign of carrier conducts, the coefficient depends on how the relaxation time changes with energy, and not on its length. The second set of values has scattering in proportion to the density of states, which in doped crystals missed measurements by more, nearly always falling short, and sometimes had the wrong sign.", "The highest power factor is sought among the dopings of 10¹⁷ to 10²¹ per cm³ that give the coefficient the carriers' own sign, and leave the Fermi level within 0.5 eV of the gap.", "Doping only moves the Fermi level in the static crystal's bands, which is crude at 10²¹ per cm³. Phonon drag and polarons are left out, and whether the crystal can be so doped or so heated isn't calculated.", "The remaining notes are on the crystal's structure and ground state.", "The gap of a halide in r²SCAN is typically 25 to 35% too narrow, by our tests."], "structure": {"cell": {"a": 4.558, "c": 8.756}, "sites": [["Li", "4e", 0, 0, 0.3384], ["Ge", "2a", 0, 0, 0], ["F", "4f", 0.2805, 0.2805, 0], ["F", "8j", 0.3096, 0.3096, 0.3493]], "relaxed_in": "r²SCAN", "starting_structure": "a calculated one from the Materials Project"}, "values": {"net_doping_per_cm3": [1e+18, 1e+19, 1e+20, 1e+21], "seebeck_coefficient_microvolt_per_K": {"300 K": [-471, -276, -108, -28], "600 K": [-562, -365, -178, -51], "900 K": [-615, -418, -226, -74]}, "seebeck_coefficient_with_scattering_by_density_of_states_microvolt_per_K": {"300 K": [-425, -232, -74, -11], "600 K": [-512, -315, -134, -19], "900 K": [-562, -365, -175, -30]}, "seebeck_coefficient_by_axis_microvolt_per_K": {"a": {"300 K": [-470, -276, -107, -26], "600 K": [-561, -364, -178, -51], "900 K": [-615, -417, -226, -76]}, "c": {"300 K": [-471, -276, -108, -31], "600 K": [-562, -365, -179, -52], "900 K": [-616, -418, -226, -70]}}, "conductivity_over_relaxation_time_1e18_per_ohm_m_s": {"300 K": [0.033, 0.33, 3.2, 26], "600 K": [0.031, 0.31, 3.0, 25], "900 K": [0.03, 0.3, 2.9, 24]}, "conductivity_over_relaxation_time_by_axis_1e18_per_ohm_m_s": {"a": {"300 K": [0.032, 0.32, 3.1, 25], "600 K": [0.03, 0.3, 3.0, 24], "900 K": [0.029, 0.29, 2.8, 23]}, "c": {"300 K": [0.034, 0.34, 3.3, 27], "600 K": [0.033, 0.33, 3.2, 27], "900 K": [0.031, 0.31, 3.1, 25]}}, "fermi_level_above_the_conduction_band_bottom_eV": {"300 K": [-0.08, -0.01, 0.08, 0.38], "600 K": [-0.21, -0.09, 0.06, 0.37], "900 K": [-0.36, -0.18, 0.02, 0.36]}, "conductivity_mass_in_electron_masses": {"300 K": [0.86, 0.86, 0.89, 1.1], "600 K": [0.9, 0.9, 0.93, 1.1], "900 K": [0.95, 0.95, 0.97, 1.2]}, "seebeck_mass_in_electron_masses": {"300 K": [0.84, 0.84, 0.85, 0.92], "600 K": [0.85, 0.85, 0.86, 0.87], "900 K": [0.86, 0.86, 0.86, 0.85]}, "highest_power_factor_over_relaxation_time_1e10_W_per_m_K2_s": {"300 K": null, "600 K": 10, "900 K": 17}, "doping_at_that_power_factor_per_cm3": {"300 K": null, "600 K": 2e+20, "900 K": 3e+20}, "seebeck_coefficient_at_that_power_factor_microvolt_per_K": {"300 K": null, "600 K": -136, "900 K": -146}, "gap_of_these_bands_eV": 7.25}, "ground_state": {"method": "r²SCAN", "program": "dft", "energy_above_hull_meV_per_atom": 0, "magnetic_order": "none"}, "notes_on_the_results": {"notes": ["The bands have a gap of 7.25 eV, against a gap of 7.25 eV without spin–orbit coupling.", "Within 0.3 eV of their bottom, the conduction bands have minima at Γ (one valley).", "The sums count the calculated bands' states within 1.2 eV of the band edges, with BoltzTraP2's limit on the Fermi function's argument (fd._FD_XMAX) set to 60. For the second set, our script finds the mean squared velocity at each energy in bins of 0.005 meV, on up to eight randomly shifted k-meshes.", "BoltzTraP2 interpolated the bands from 167 k-points that symmetry leaves distinct, and misses further points near the edges by about 1 meV. The crystal's lattice planes lie up to 8.8 Å apart, so each k-point near a band edge was put on a line of 12 across the zone, at right angles to those planes. As a check, the sums were repeated with lines of half as many, and with a Fourier series that is smoother from one line to the next, each time with other random shifts. That changes the given tables of Seebeck coefficients and conductivities by 5% or less, with a coefficient's size taken as at least 86 μV/K and at most 500. Any that it changes by over 5%, or doesn't give, is null, as is an axis's coefficient wherever its conductivity is. So is any mass or power factor that rests on one, or itself changes by over 10%, or whose best doping isn't settled."]}, "run_times": {"this_property": ["r²SCAN+SOC single point with band energies, 3 runs (18 atoms, 75 k-points): from 7 s (bands at 3 k-points) to 16 s (bands at 43 k-points) on 16 vCPUs (Intel Xeon), summing to 32 s.", "r²SCAN+SOC single point with band energies (18 atoms, 75 k-points, bands at 117 k-points): 57 s on 16 vCPUs (Intel Xeon).", "BoltzTraP2, band interpolation and Boltzmann transport, 3 runs (18 atoms, 16 bands): from 36 s (97 irreducible k-points) to 50 s (167 irreducible k-points) on 4 vCPUs (Intel Xeon), summing to 2.2 min.", "BoltzTraP2, band interpolation and search for valleys (18 atoms, 16 bands, 56 irreducible k-points): 2 s on 4 vCPUs (Intel Xeon).", "Together these used 33 vCPU-minutes."]}}